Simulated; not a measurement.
{"series": "elimination from an adsorbed fragment, as the crystal changes (reaction: SiH₃* + H* → SiH₂* + H₂(g); face: (001)-2×1; cover of the other sites: H; site: the two atoms of one dimer)", "what_changes": "the crystal", "about": "These values are gathered from the members' own records, and the series may have further members that aren't given here. A pair of members is compared in the methods that have both. The methods disagree on it if two put it in opposite orders, each by more than any stated margin, and it's otherwise too close to tell if one is within that margin. Signs are counted likewise. A percentage is null where the mean size is within the margin. Agreement between methods doesn't show that they're right.", "quantities": [{"quantity": "the barrier from the lowest earlier minimum on the surface to the saddle, in eV", "methods_and_checks": ["Plane-wave PAW DFT on slabs in the DFT code, with no zero-point terms. A learned potential proposed the structures, r²SCAN+rVV10 converged them, and any other method is a single point on those. This sort of step hasn't been checked against measurements. Where 17 of our saddles' energies from the gas were set against experiments, mostly for small molecules on silicon and metals, r²SCAN+rVV10 was off by 0.38 eV on average (70% of their mean size), and too low in 16. On the same structures the error was 0.30 eV (55%) in rev-vdW-DF2, 0.28 eV (51%) in RPBE. RPBE has no dispersion term, so can put a state that dispersion binds, as it does a large adsorbed molecule, far too high. The methods' agreement is therefore also counted without it."], "members": [{"member": "3C-SiC, at the two atoms of one dimer (Si–SiH₃ and Si–H)", "note": "Its own record lists a doubt.", "r²SCAN+rVV10": 2.9, "HSE06-D3(BJ)": 2.99, "rev-vdW-DF2": 2.63, "RPBE": 2.69}, {"member": "Ge, at the two atoms of one dimer (Ge–SiH₃ and Ge–H)", "note": "Its own record lists a doubt.", "r²SCAN+rVV10": 2.39, "HSE06-D3(BJ)": 2.44, "rev-vdW-DF2": 2.07, "RPBE": 2.14}, {"member": "Si, at the two atoms of one dimer (Si–SiH₃ and Si–H)", "note": "Its own record lists a doubt.", "r²SCAN+rVV10": 2.74, "HSE06-D3(BJ)": 2.75, "rev-vdW-DF2": 2.6, "RPBE": 2.62, "ωB97M-V": 3.19}], "agreement": {"margin": 0.03, "all methods but RPBE": {"on_each_member's_sign": {"agree": 3, "disagree": 0}, "on_each_pair's_order": {"agree": 2, "disagree": 0, "too_close_to_tell": 1}}, "all methods": {"on_each_member's_sign": {"agree": 3, "disagree": 0}, "on_each_pair's_order": {"agree": 2, "disagree": 0, "too_close_to_tell": 1}}, "HSE06-D3(BJ) against r²SCAN+rVV10": {"on_each_member's_sign": {"agree": 3, "disagree": 0}, "on_each_pair's_order": {"agree": 3, "disagree": 0}, "mean_difference": 0.05, "mean_absolute_difference_as_percent_of_the_mean_size": 1.9, "mean_absolute_difference_in_changes_between_members_as_percent_of_their_mean_size": 15.7}, "rev-vdW-DF2 against r²SCAN+rVV10": {"on_each_member's_sign": {"agree": 3, "disagree": 0}, "on_each_pair's_order": {"agree": 2, "disagree": 0, "too_close_to_tell": 1}, "mean_difference": -0.243, "mean_absolute_difference_as_percent_of_the_mean_size": 9.1, "mean_absolute_difference_in_changes_between_members_as_percent_of_their_mean_size": 35.3}, "RPBE against r²SCAN+rVV10": {"on_each_member's_sign": {"agree": 3, "disagree": 0}, "on_each_pair's_order": {"agree": 3, "disagree": 0}, "mean_difference": -0.193, "mean_absolute_difference_as_percent_of_the_mean_size": 7.2, "mean_absolute_difference_in_changes_between_members_as_percent_of_their_mean_size": 25.5}}}, {"quantity": "the largest rise on the whole way from the reactants to the products, any desorption included, in eV", "methods_and_checks": ["Plane-wave PAW DFT on slabs in the DFT code, with no zero-point terms. A learned potential proposed the structures, r²SCAN+rVV10 converged them, and any other method is a single point on those. This sort of step hasn't been checked against measurements. Where 17 of our saddles' energies from the gas were set against experiments, mostly for small molecules on silicon and metals, r²SCAN+rVV10 was off by 0.38 eV on average (70% of their mean size), and too low in 16. On the same structures the error was 0.30 eV (55%) in rev-vdW-DF2, 0.28 eV (51%) in RPBE. RPBE has no dispersion term, so can put a state that dispersion binds, as it does a large adsorbed molecule, far too high. The methods' agreement is therefore also counted without it."], "members": [{"member": "3C-SiC, at the two atoms of one dimer (Si–SiH₃ and Si–H)", "note": "Its own record lists a doubt.", "r²SCAN+rVV10": 2.9, "HSE06-D3(BJ)": 2.99, "rev-vdW-DF2": 2.63, "RPBE": 2.69}, {"member": "Ge, at the two atoms of one dimer (Ge–SiH₃ and Ge–H)", "note": "Its own record lists a doubt.", "r²SCAN+rVV10": 2.39, "HSE06-D3(BJ)": 2.44, "rev-vdW-DF2": 2.17, "RPBE": 2.14}, {"member": "Si, at the two atoms of one dimer (Si–SiH₃ and Si–H)", "note": "Its own record lists a doubt.", "r²SCAN+rVV10": 2.74, "HSE06-D3(BJ)": 2.75, "rev-vdW-DF2": 2.64, "RPBE": 2.62, "ωB97M-V": 3.19}], "agreement": {"margin": 0.03, "all methods but RPBE": {"on_each_member's_sign": {"agree": 3, "disagree": 0}, "on_each_pair's_order": {"agree": 2, "disagree": 0, "too_close_to_tell": 1}}, "all methods": {"on_each_member's_sign": {"agree": 3, "disagree": 0}, "on_each_pair's_order": {"agree": 2, "disagree": 0, "too_close_to_tell": 1}}, "HSE06-D3(BJ) against r²SCAN+rVV10": {"on_each_member's_sign": {"agree": 3, "disagree": 0}, "on_each_pair's_order": {"agree": 3, "disagree": 0}, "mean_difference": 0.05, "mean_absolute_difference_as_percent_of_the_mean_size": 1.9, "mean_absolute_difference_in_changes_between_members_as_percent_of_their_mean_size": 15.7}, "rev-vdW-DF2 against r²SCAN+rVV10": {"on_each_member's_sign": {"agree": 3, "disagree": 0}, "on_each_pair's_order": {"agree": 2, "disagree": 0, "too_close_to_tell": 1}, "mean_difference": -0.197, "mean_absolute_difference_as_percent_of_the_mean_size": 7.3, "mean_absolute_difference_in_changes_between_members_as_percent_of_their_mean_size": 33.3}, "RPBE against r²SCAN+rVV10": {"on_each_member's_sign": {"agree": 3, "disagree": 0}, "on_each_pair's_order": {"agree": 3, "disagree": 0}, "mean_difference": -0.193, "mean_absolute_difference_as_percent_of_the_mean_size": 7.2, "mean_absolute_difference_in_changes_between_members_as_percent_of_their_mean_size": 25.5}}}, {"quantity": "the reaction energy, in eV", "methods_and_checks": ["Plane-wave PAW DFT on slabs in the DFT code, with no zero-point terms. A learned potential proposed the structures, r²SCAN+rVV10 converged them, and any other method is a single point on those. This sort of step hasn't been checked against measurements. Where 17 of our saddles' energies from the gas were set against experiments, mostly for small molecules on silicon and metals, r²SCAN+rVV10 was off by 0.38 eV on average (70% of their mean size), and too low in 16. On the same structures the error was 0.30 eV (55%) in rev-vdW-DF2, 0.28 eV (51%) in RPBE. RPBE has no dispersion term, so can put a state that dispersion binds, as it does a large adsorbed molecule, far too high. The methods' agreement is therefore also counted without it."], "members": [{"member": "3C-SiC, at the two atoms of one dimer (Si–SiH₃ and Si–H)", "note": "Its own record lists a doubt.", "r²SCAN+rVV10": 1.88, "HSE06-D3(BJ)": 1.98, "rev-vdW-DF2": 1.77, "RPBE": 1.62}, {"member": "Ge, at the two atoms of one dimer (Ge–SiH₃ and Ge–H)", "note": "Its own record lists a doubt.", "r²SCAN+rVV10": 1.19, "HSE06-D3(BJ)": 1.28, "rev-vdW-DF2": 1.08, "RPBE": 1.02}, {"member": "Si, at the two atoms of one dimer (Si–SiH₃ and Si–H)", "note": "Its own record lists a doubt.", "r²SCAN+rVV10": 1.35, "HSE06-D3(BJ)": 1.44, "rev-vdW-DF2": 1.3, "RPBE": 1.2, "ωB97M-V": 1.55}], "agreement": {"margin": 0.03, "all methods but RPBE": {"on_each_member's_sign": {"agree": 3, "disagree": 0}, "on_each_pair's_order": {"agree": 3, "disagree": 0}}, "all methods": {"on_each_member's_sign": {"agree": 3, "disagree": 0}, "on_each_pair's_order": {"agree": 3, "disagree": 0}}, "HSE06-D3(BJ) against r²SCAN+rVV10": {"on_each_member's_sign": {"agree": 3, "disagree": 0}, "on_each_pair's_order": {"agree": 3, "disagree": 0}, "mean_difference": 0.0933, "mean_absolute_difference_as_percent_of_the_mean_size": 6.3, "mean_absolute_difference_in_changes_between_members_as_percent_of_their_mean_size": 1.4}, "rev-vdW-DF2 against r²SCAN+rVV10": {"on_each_member's_sign": {"agree": 3, "disagree": 0}, "on_each_pair's_order": {"agree": 3, "disagree": 0}, "mean_difference": -0.09, "mean_absolute_difference_as_percent_of_the_mean_size": 6.1, "mean_absolute_difference_in_changes_between_members_as_percent_of_their_mean_size": 8.7}, "RPBE against r²SCAN+rVV10": {"on_each_member's_sign": {"agree": 3, "disagree": 0}, "on_each_pair's_order": {"agree": 3, "disagree": 0}, "mean_difference": -0.193, "mean_absolute_difference_as_percent_of_the_mean_size": 13.1, "mean_absolute_difference_in_changes_between_members_as_percent_of_their_mean_size": 15.9}}}]}